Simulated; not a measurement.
{"material": "amorphous SiO₂/largely crystalline HfO₂ with an oxide layer of Mg, at 3.6×10¹⁴ cations/cm²", "family": "thinner and thicker dipole layers between amorphous silica and largely crystalline hafnia", "design": {"dopant": "Mg", "codopant": null, "share": 50, "cations": 4}, "added_cations_1e14_per_cm2": {"Mg": 3.63}, "method": "Learned potentials made this structure. NEP89 quenched the two films, and PET-MAD relaxed them, and then, with every mass set to 25 u, melted the middle of the stack at 5000 K, held it at 3200 K for 4.5 ps, cooled it to 1400 K in 9 ps and then to 100 K, and relaxed it. r²SCAN at 500 eV (PAW, Γ point, dipole correction) then relaxed it for up to 12 steps, towards 0.12 eV/Å. Atoms tagged 0 stayed where the potentials put them, and those tagged 2 moved as one body. The undoped stacks' and crystalline oxides' values were calculated beforehand in the DFT code, with the same PAW files. A threshold shift is the vacuum step of a blank, which is the same stack with a layer of HfO₂, less this stack's. The blank's layer has as many cations as this one. What HSE06 adds to the blank is taken from a blank with eight. No cell was tested for whether bonds still join the silica to the hafnia.", "check_against_measurements": "At this dose the method failed its check. With La, Al and Y, mean shifts from the blank were 0.165 V off, where predicting no shift gives 0.166, though the three came out in the measured order. From the stack with no layer, which wasn't the check's zero, they were 0.05 V off. The measured values were interpolated or scaled from other doses, and the other elements and quantities are unchecked at this one. Measured with Mg alone, in other stacks: −0.2 V (Ritzenthaler et al., ICICDT 2015) and −0.5 V (Sato et al., VLSI Symposium 2008), both at unknown doses.", "limits": "There is no silicon channel, gate metal or fixed charge, and the layer was put at the interface by hand. The potentials have no explicit long-range electrostatics. PET-MAD's energies favour large dipoles more than r²SCAN's do, so it probably exaggerates differences between layers. The slab's free faces can set its gap. The melt's height is fixed by an assumed volume for each oxide, which the added thickness mostly repeats.", "note": "This is one small glass. Its step scatters from glass to glass by 0.6 to 1.2 V, depending on the layer, so only the mean of many is a prediction. A state's shares are as the DFT code divides it among the atoms, and another division would give other shares.", "zero_of_the_shifts": "The blank only adds HfO₂ to HfO₂, which should shift nothing, yet its vacuum step lies 0.21 ± 0.05 V from that of the stack with no layer, for an unknown cause. So the zero of these shifts is unsure by about that much, and those from the blank were mostly more negative than the measured ones.", "threshold_shift_of_all_cells_V": {"mean": -0.235, "standard_error": 0.078, "cells": 127, "mean_from_the_stack_with_no_layer": -0.021}, "r2SCAN": {"vacuum_step_hafnia_less_silica_eV": -0.315, "slab_gap_eV": 4.026, "highest_filled_state_shares": {"O": 0.94, "Si": 0.0, "Hf": 0.06, "Mg": 0.0}, "lowest_empty_state_shares": {"O": 0.66, "Si": 0.18, "Hf": 0.07, "Mg": 0.09}, "threshold_shift_V": -1.059, "largest_force_left_eV_per_angstrom": 0.106, "dopants": {"Mg": {"effective_coordination_number": 4.04, "oxygen_bond_angstrom": 2.025, "share_of_its_oxygens_on_Si": 0.53, "share_of_its_oxygens_on_Hf": 0.87}}, "Si_O_Si_bridges": 41, "oxygens_on_one_Si": 14, "O_O_bonds": 0}, "structure_from_the_learned_potentials": {"cell_angstrom": [10.5, 10.5, 27.0], "elements": "O O O O Si O Si O O O O O Si O O Si Si Si O Si Si O O O Si O Si O O Si O O O Si O O O O O Si Si O O Si O O O O O Si Si O O O O O O Si Si O Si O O O Si Si O O Si O O Si O Hf Hf O O O O O O O O O O O O Hf O O Hf Hf O O O Hf Hf O O Hf O Hf Hf O Hf Hf Hf Hf O O Hf O Hf O O O O O O O O O O Hf O O O O Hf Hf Hf Hf O O O O Hf O Hf O O Hf O O O Mg Mg O Mg O Mg O", "tags": "01001111001000010100011011110001001000001110110010001011111100011010110121211222221112211222122211121112112111222212111121112122211212222221211111111111", "positions_angstrom": [[7.958, 3.794, 7.478], [6.213, 8.55, 9.831], [5.118, 6.359, 5.178], [9.864, 5.05, 5.927], [2.874, 9.814, 9.285], [0.867, 2.965, 9.682], [4.45, 4.076, 9.997], [6.118, 10.22, 11.883], [9.252, 0.925, 7.63], [0.346, 1.408, 5.496], [4.309, 3.172, 11.321], [6.62, 9.999, 7.492], [1.799, 3.466, 8.441], [5.679, 4.941, 7.267], [5.818, 0.955, 5.319], [1.546, 8.116, 11.277], [1.825, 1.175, 6.174], [6.001, 8.657, 11.428], [1.164, 7.209, 6.385], [4.845, 2.131, 5.87], [5.746, 4.946, 5.634], [5.996, 3.766, 9.507], [6.488, 4.154, 14.524], [1.703, 10.051, 6.18], [2.057, 9.474, 13.891], [4.712, 7.831, 11.894], [8.097, 6.493, 11.858], [7.24, 2.169, 12.104], [5.318, 7.782, 7.508], [0.31, 5.913, 6.959], [3.46, 8.271, 5.833], [3.373, 10.363, 13.527], [8.858, 8.914, 8.659], [5.643, 9.071, 8.441], [2.732, 9.035, 10.67], [2.117, 8.838, 8.258], [7.311, 4.863, 5.169], [4.976, 3.59, 5.118], [1.847, 2.175, 7.462], [2.095, 8.552, 6.66], [9.531, 7.514, 9.29], [1.057, 9.087, 12.533], [7.908, 0.489, 10.103], [9.296, 1.217, 6.0], [7.298, 7.953, 12.078], [3.308, 3.755, 8.911], [4.357, 10.012, 8.759], [9.771, 6.56, 7.984], [8.625, 6.65, 10.311], [6.4, 3.652, 7.951], [5.002, 7.804, 5.908], [8.697, 2.614, 5.424], [0.36, 7.861, 10.213], [8.28, 0.032, 5.451], [10.394, 0.389, 9.918], [8.651, 10.417, 12.712], [4.315, 5.666, 10.351], [9.046, 0.043, 9.009], [7.495, 0.648, 11.705], [4.266, 5.44, 12.992], [6.719, 10.214, 5.855], [3.318, 1.574, 5.596], [5.481, 2.404, 7.38], [1.346, 1.516, 11.857], [1.073, 1.46, 10.265], [8.514, 4.124, 5.982], [2.424, 0.83, 9.61], [6.064, 8.851, 5.23], [6.774, 3.557, 15.985], [7.165, 5.208, 11.987], [1.253, 4.799, 7.691], [3.941, 6.393, 11.749], [6.234, 2.411, 20.058], [8.716, 9.274, 17.669], [7.699, 2.408, 21.451], [9.602, 8.828, 15.724], [5.505, 2.474, 16.274], [0.981, 5.911, 20.062], [0.981, 9.415, 20.058], [0.984, 2.414, 20.068], [8.957, 9.424, 19.861], [3.745, 7.665, 21.817], [6.908, 8.391, 14.785], [1.798, 6.337, 17.521], [9.159, 6.848, 13.05], [6.551, 4.156, 21.88], [3.708, 9.425, 19.862], [4.678, 0.864, 15.05], [4.887, 2.072, 13.508], [3.743, 4.163, 21.828], [5.121, 7.659, 20.352], [7.704, 5.908, 21.45], [4.864, 4.165, 18.311], [1.306, 7.664, 21.87], [8.959, 2.412, 19.869], [5.115, 0.661, 20.35], [3.725, 5.784, 17.714], [2.323, 6.788, 11.793], [2.195, 8.044, 14.612], [10.365, 0.664, 20.353], [4.935, 0.65, 18.277], [8.528, 8.562, 13.956], [1.247, 0.674, 16.607], [6.556, 7.659, 21.876], [0.806, 7.461, 16.226], [3.678, 9.587, 17.806], [7.704, 9.413, 21.447], [3.927, 2.407, 17.75], [10.274, 0.496, 18.066], [3.074, 1.526, 15.86], [2.453, 5.911, 21.447], [6.231, 9.41, 20.062], [2.452, 2.412, 21.456], [8.991, 4.163, 21.824], [9.901, 4.17, 18.189], [1.299, 0.661, 21.88], [10.071, 7.72, 18.183], [7.144, 4.736, 17.073], [9.8, 5.971, 16.27], [2.579, 3.912, 17.308], [8.99, 0.66, 21.826], [7.825, 0.517, 17.591], [1.834, 9.188, 16.934], [8.538, 5.986, 17.777], [6.548, 0.661, 21.876], [0.24, 2.449, 16.351], [3.741, 0.664, 21.824], [1.303, 4.165, 21.882], [10.368, 7.664, 20.349], [5.984, 3.68, 12.714], [0.804, 4.44, 16.582], [10.367, 4.16, 20.356], [7.448, 7.708, 17.522], [8.958, 5.914, 19.864], [8.995, 7.665, 21.818], [3.711, 5.909, 19.864], [2.452, 9.416, 21.446], [3.708, 2.416, 19.87], [5.116, 4.157, 20.356], [4.445, 6.319, 15.975], [6.232, 5.907, 20.065], [9.034, 2.134, 17.643], [2.462, 0.887, 18.136], [4.592, 7.723, 18.193], [8.117, 2.667, 15.989], [3.413, 1.602, 12.288], [5.759, 7.826, 16.274], [1.465, 5.572, 15.1], [3.205, 6.193, 14.496], [0.988, 0.043, 14.551], [0.052, 0.438, 12.838], [4.745, 9.603, 16.069]]}, "structure_after_r2SCAN": {"cell_angstrom": [10.5, 10.5, 27.0], "elements": "O O O O Si O Si O O O O O Si O O Si Si Si O Si Si O O O Si O Si O O Si O O O Si O O O O O Si Si O O Si O O O O O Si Si O O O O O O Si Si O Si O O O Si Si O O Si O O Si O Hf Hf O O O O O O O O O O O O Hf O O Hf Hf O O O Hf Hf O O Hf O Hf Hf O Hf Hf Hf Hf O O Hf O Hf O O O O O O O O O O Hf O O O O Hf Hf Hf Hf O O O O Hf O Hf O O Hf O O O Mg Mg O Mg O Mg O", "tags": "01001111001000010100011011110001001000001110110010001011111100011010110121211222221112211222122211121112112111222212111121112122211212222221211111111111", "positions_angstrom": [[7.958, 3.794, 7.478], [6.194, 8.506, 9.818], [5.118, 6.359, 5.178], [9.864, 5.05, 5.927], [2.874, 9.802, 9.298], [0.874, 2.954, 9.682], [4.443, 4.017, 9.996], [6.054, 10.16, 11.846], [9.252, 0.925, 7.63], [0.346, 1.408, 5.496], [4.259, 3.086, 11.294], [6.62, 9.999, 7.492], [1.799, 3.466, 8.441], [5.679, 4.941, 7.267], [5.818, 0.955, 5.319], [1.525, 8.061, 11.239], [1.825, 1.175, 6.174], [5.954, 8.593, 11.414], [1.164, 7.209, 6.385], [4.845, 2.131, 5.87], [5.746, 4.946, 5.634], [5.991, 3.731, 9.502], [6.349, 4.026, 14.556], [1.703, 10.051, 6.18], [1.94, 9.334, 13.872], [4.67, 7.76, 11.877], [8.038, 6.419, 11.859], [7.165, 2.103, 12.104], [5.318, 7.782, 7.508], [0.31, 5.913, 6.959], [3.46, 8.271, 5.833], [3.253, 10.231, 13.507], [8.858, 8.914, 8.659], [5.643, 9.071, 8.441], [2.714, 9.005, 10.666], [2.117, 8.838, 8.258], [7.311, 4.863, 5.169], [4.976, 3.59, 5.118], [1.847, 2.175, 7.462], [2.095, 8.552, 6.66], [9.498, 7.496, 9.294], [0.983, 8.999, 12.483], [7.868, 0.468, 10.087], [9.296, 1.217, 6.0], [7.24, 7.885, 12.063], [3.314, 3.742, 8.884], [4.357, 10.012, 8.759], [9.771, 6.56, 7.984], [8.598, 6.623, 10.317], [6.4, 3.652, 7.951], [5.002, 7.804, 5.908], [8.697, 2.614, 5.424], [0.35, 7.827, 10.166], [8.28, 0.032, 5.451], [10.368, 0.386, 9.908], [8.574, 10.343, 12.687], [4.325, 5.603, 10.355], [9.022, 0.038, 9.008], [7.433, 0.588, 11.693], [4.183, 5.351, 12.98], [6.719, 10.214, 5.855], [3.318, 1.574, 5.596], [5.481, 2.404, 7.38], [1.292, 1.467, 11.863], [1.049, 1.446, 10.27], [8.514, 4.124, 5.982], [2.404, 0.811, 9.619], [6.064, 8.851, 5.23], [6.612, 3.347, 15.989], [7.089, 5.143, 11.987], [1.253, 4.799, 7.691], [3.905, 6.322, 11.741], [6.014, 2.207, 20.035], [8.529, 9.08, 17.661], [7.479, 2.205, 21.428], [9.466, 8.676, 15.72], [5.332, 2.29, 16.256], [0.761, 5.707, 20.039], [0.762, 9.212, 20.035], [0.764, 2.21, 20.045], [8.737, 9.22, 19.838], [3.526, 7.461, 21.794], [6.777, 8.318, 14.757], [1.613, 6.137, 17.495], [9.076, 6.771, 13.068], [6.332, 3.953, 21.857], [3.489, 9.222, 19.839], [4.527, 0.692, 15.036], [4.796, 1.95, 13.509], [3.524, 3.959, 21.805], [4.902, 7.456, 20.329], [7.484, 5.704, 21.427], [4.672, 3.966, 18.283], [1.087, 7.46, 21.847], [8.74, 2.208, 19.846], [4.896, 0.458, 20.327], [3.541, 5.584, 17.69], [2.291, 6.719, 11.722], [2.053, 7.895, 14.572], [10.146, 0.46, 20.33], [4.74, 0.451, 18.245], [8.41, 8.482, 13.958], [1.067, 0.476, 16.602], [6.337, 7.455, 21.853], [0.638, 7.263, 16.195], [3.498, 9.382, 17.778], [7.484, 9.209, 21.424], [3.738, 2.211, 17.732], [10.075, 0.304, 18.043], [2.911, 1.317, 15.844], [2.234, 5.707, 21.424], [6.011, 9.207, 20.039], [2.232, 2.209, 21.433], [8.771, 3.959, 21.801], [9.735, 3.983, 18.156], [1.08, 0.457, 21.856], [9.875, 7.51, 18.161], [7.011, 4.472, 17.115], [9.625, 5.781, 16.236], [2.409, 3.721, 17.244], [8.771, 0.457, 21.802], [7.638, 0.319, 17.57], [1.656, 8.989, 16.908], [8.381, 5.79, 17.76], [6.328, 0.458, 21.853], [0.059, 2.252, 16.335], [3.522, 0.46, 21.801], [1.083, 3.961, 21.859], [10.149, 7.46, 20.326], [5.891, 3.592, 12.738], [0.631, 4.248, 16.542], [10.148, 3.957, 20.333], [7.277, 7.501, 17.469], [8.738, 5.71, 19.842], [8.776, 7.461, 21.795], [3.491, 5.705, 19.841], [2.233, 9.212, 21.423], [3.489, 2.212, 19.847], [4.896, 3.954, 20.332], [4.281, 6.124, 15.958], [6.013, 5.703, 20.042], [8.846, 1.947, 17.613], [2.269, 0.689, 18.117], [4.403, 7.525, 18.165], [7.931, 2.421, 15.932], [3.34, 1.511, 12.283], [5.596, 7.643, 16.227], [1.303, 5.407, 15.068], [3.044, 6.032, 14.477], [0.857, -0.116, 14.525], [-0.021, 0.372, 12.821], [4.552, 9.415, 16.029]]}, "run_times": ["melt and quench of 2 cells with the learned potential PET-MAD, 64 runs (152 atoms): 2,771 to 5,399 s each on 4 vCPUs (AMD EPYC, Intel Xeon).", "r²SCAN relaxation, 128 runs (152 atoms): 72 to 537 s each on 16 vCPUs (AMD EPYC, Intel Xeon).", "HSE06 single point, 4 runs (152 atoms): 340 to 747 s each on 16 vCPUs (AMD EPYC, Intel Xeon)."]}